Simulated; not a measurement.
{"material": "amorphous SiO₂/largely crystalline HfO₂ with an oxide layer of 50% Cs and 50% Gd", "family": "dipole layers between amorphous silica and largely crystalline hafnia", "design": {"dopant": "Gd", "codopant": "Cs", "share": 50}, "added_cations_1e14_per_cm2": {"Cs": 3.63, "Gd": 3.63}, "method": "Learned potentials made this structure. NEP89 quenched the two films, and PET-MAD relaxed them, and then, with every mass set to 25 u, melted the middle of the stack at 5000 K, held it at 3200 K for 4.5 ps, cooled it to 1400 K in 9 ps and then to 100 K, and relaxed it. r²SCAN in VASP at 420 eV (PAW, Γ point, dipole correction) then relaxed it for up to 12 steps, towards 0.12 eV/Å. Atoms tagged 0 stayed where the potentials put them, and those tagged 2 moved as one body. A threshold shift is the vacuum step of a blank, which is the same stack with a layer of HfO₂, less this stack's. The learned potential is poor for open 4f shells, so it melted Y in place of Gd, and only the DFT relaxation tells the two apart. There Gd is trivalent, with its 4f electrons held in the core, so their levels are left out of the gap. Our DFT code has no PAW file of Eu, Gd or Yb with 4f in the core, so VASP calculated these cells. The undoped ones are our DFT code's.", "check_against_measurements": "This method missed its check: for six elements, differences between mean shifts were 0.32 V off, where 0.25 was allowed and predicting no change gives 0.44. That supports a large change's direction, and not its size. The other quantities are unchecked. No measured shift was compared for Cs. Measured with Gd alone, in other stacks: about −0.35 V from a cap of unknown dose, though +0.11 V without the gate's silicon overlayer (Caraveo-Frescas et al., Applied Physics Letters, 2012).", "limits": "There is no silicon channel, gate metal or fixed charge, and the layer was put at the interface by hand. The potentials have no explicit long-range electrostatics. PET-MAD's energies favour large dipoles more than r²SCAN's do, so it probably exaggerates differences between layers. The slab's free faces can set its gap. The melt's height is fixed by an assumed volume for each oxide, which the added thickness mostly repeats.", "note": "This is one small glass. Its step scatters from glass to glass by 0.6 to 1.2 V, depending on the layer, so only the mean of many is a prediction. A state's shares are of its weight inside VASP's PAW spheres, and another division would give other shares.", "zero_of_the_shifts": "The blank only adds HfO₂ to HfO₂, which should shift nothing, yet its vacuum step lies 0.26 ± 0.05 V from that of the stack with no layer, for an unknown cause. So the zero of these shifts is unsure by about that much, and those from the blank were mostly more negative than the measured ones.", "threshold_shift_of_all_cells_V": {"mean": -1.103, "standard_error": 0.09, "cells": 126, "mean_from_the_stack_with_no_layer": -0.842}, "r2SCAN": {"vacuum_step_hafnia_less_silica_eV": -0.329, "slab_gap_eV": 4.191, "highest_filled_state_shares": {"Si": 0.0, "O": 0.94, "Hf": 0.05, "Gd": 0.01, "Cs": 0.0}, "lowest_empty_state_shares": {"Si": 0.18, "O": 0.35, "Hf": 0.07, "Gd": 0.33, "Cs": 0.08}, "threshold_shift_V": -1.297, "largest_force_left_eV_per_angstrom": 0.158, "dopants": {"Cs": {"effective_coordination_number": 6.06, "oxygen_bond_angstrom": 3.075, "share_of_its_oxygens_on_Si": 0.52, "share_of_its_oxygens_on_Hf": 0.48}, "Gd": {"effective_coordination_number": 5.39, "oxygen_bond_angstrom": 2.278, "share_of_its_oxygens_on_Si": 0.5, "share_of_its_oxygens_on_Hf": 0.56}}, "Si_O_Si_bridges": 44, "oxygens_on_one_Si": 8, "O_O_bonds": 0}, "structure_from_the_learned_potentials": {"cell_angstrom": [10.5, 10.5, 30.0], "elements": "Si Si O O Si O O Si O Si Si Si O O O O Si Si O O O O Si O O O O O Si O Si O O O O O Si O Si O Si O O O O O O O O O Si O Si Si Si Si O Si O O O O O Si Si O O O O O O Si O O O O O O Hf O O O O O Hf O O Hf O Hf O O Hf O O O Hf Hf O Hf Hf O O Hf O O O O Hf Hf O Hf Hf Hf O O O O Hf O O O O O O O Hf O Hf Hf O O Hf O O O O Hf Hf Hf O Hf O O Gd O O Gd Cs O Gd O Gd Cs O Cs O Cs O O", "tags": "1001111011100101110100101010010110101001110001111110100011100001001110101122122121122222211111211212222112122221212111122211111121222121212111221111111111111111", "positions_angstrom": [[7.279, 4.357, 12.176], [10.06, 7.42, 6.414], [2.42, 7.739, 7.552], [3.728, 8.231, 9.898], [8.56, 1.802, 12.295], [0.552, 3.418, 9.555], [6.162, 5.952, 9.94], [6.4, 3.985, 6.96], [5.858, 10.249, 10.877], [2.664, 1.692, 12.019], [4.984, 4.429, 15.968], [7.18, 6.887, 6.107], [9.618, 8.591, 7.465], [2.266, 1.232, 13.5], [2.889, 2.609, 8.476], [0.657, 9.428, 10.071], [0.551, 3.487, 11.166], [7.497, 5.083, 9.529], [6.654, 5.325, 6.017], [0.145, 5.025, 11.533], [2.307, 5.9, 5.756], [6.117, 7.909, 5.377], [5.0, 5.434, 10.98], [0.992, 3.598, 6.95], [4.136, 4.375, 10.116], [8.722, 7.001, 5.548], [9.924, 7.581, 11.591], [6.251, 1.048, 8.524], [8.091, 9.01, 7.83], [3.429, 4.835, 16.016], [3.432, 8.661, 8.402], [2.074, 0.875, 10.728], [10.012, 2.443, 11.87], [0.709, 1.144, 8.397], [7.602, 3.905, 10.646], [4.889, 4.062, 7.529], [9.438, 6.085, 11.293], [2.571, 5.163, 8.23], [4.986, 8.916, 6.002], [1.959, 7.956, 11.826], [1.55, 0.123, 9.386], [8.745, 0.935, 13.643], [0.806, 8.001, 5.509], [0.138, 6.085, 7.174], [6.625, 2.439, 6.379], [5.989, 5.398, 15.162], [7.923, 1.198, 10.914], [4.891, 2.84, 15.513], [8.255, 5.667, 12.39], [8.812, 6.003, 9.792], [3.523, 8.072, 11.471], [2.778, 10.134, 8.395], [0.556, 8.794, 11.6], [1.266, 2.675, 8.285], [3.678, 4.028, 8.596], [6.469, 0.862, 6.899], [4.173, 6.605, 11.741], [5.089, 0.124, 12.276], [5.716, 4.717, 12.252], [7.447, 4.266, 8.159], [7.717, 10.283, 6.843], [4.834, 8.659, 7.608], [3.55, 8.438, 5.315], [6.971, 0.34, 9.876], [1.484, 5.181, 7.005], [7.299, 7.582, 7.593], [2.031, 3.207, 11.786], [7.857, 9.58, 9.328], [7.619, 3.012, 12.992], [5.354, 0.035, 5.974], [4.147, 9.245, 12.395], [2.321, 7.546, 5.937], [4.778, 4.504, 20.377], [7.877, 2.573, 18.968], [3.632, 4.28, 24.634], [6.077, 7.775, 24.682], [0.242, 2.285, 19.519], [6.397, 6.023, 22.87], [7.514, 0.775, 23.149], [6.578, 0.688, 17.027], [3.676, 6.02, 22.673], [10.191, 4.389, 20.909], [4.659, 7.477, 19.801], [8.931, 9.522, 22.673], [7.514, 4.274, 23.156], [8.885, 7.775, 24.63], [3.631, 0.776, 24.625], [2.266, 7.772, 23.151], [6.072, 0.77, 24.674], [1.476, 0.798, 18.655], [6.556, 7.781, 17.253], [2.768, 0.788, 20.909], [9.224, 9.307, 20.561], [7.239, 5.964, 19.118], [8.879, 0.777, 24.626], [10.097, 7.538, 20.286], [6.86, 0.732, 18.945], [10.179, 6.023, 24.258], [1.298, 0.854, 16.619], [2.266, 4.274, 23.156], [4.93, 9.521, 24.253], [6.396, 2.525, 22.867], [1.151, 9.524, 22.871], [6.518, 7.987, 19.208], [0.554, 3.089, 14.85], [6.076, 4.27, 24.685], [7.994, 9.467, 18.973], [8.924, 2.528, 22.673], [4.928, 6.021, 24.261], [2.262, 0.775, 23.154], [3.675, 2.531, 22.675], [8.956, 5.946, 20.409], [7.517, 7.772, 23.155], [0.959, 4.273, 19.252], [1.146, 6.022, 22.864], [2.747, 2.517, 18.69], [5.46, 2.119, 19.702], [7.634, 7.76, 21.014], [9.092, 2.62, 20.59], [8.883, 4.28, 24.631], [3.678, 9.52, 22.669], [1.145, 2.523, 22.864], [5.524, 9.848, 19.73], [2.489, 7.834, 21.087], [2.364, 4.164, 21.011], [9.371, 5.909, 15.681], [9.899, 4.099, 16.154], [5.718, 4.42, 17.486], [10.178, 9.522, 24.26], [3.402, 6.066, 20.496], [0.827, 7.771, 24.681], [0.822, 0.775, 24.683], [4.928, 2.523, 24.26], [0.154, 10.173, 19.577], [0.826, 4.271, 24.681], [7.647, 4.185, 21.019], [3.635, 7.774, 24.624], [3.68, 2.621, 20.486], [10.176, 2.524, 24.258], [3.648, 9.381, 20.396], [8.087, 0.785, 20.952], [6.391, 4.008, 19.34], [6.402, 9.522, 22.862], [8.925, 6.025, 22.673], [0.38, 0.901, 14.38], [0.26, 9.714, 12.852], [5.926, 0.295, 13.615], [7.395, 5.895, 16.736], [0.65, 7.767, 17.573], [2.187, 5.84, 19.021], [2.512, 2.839, 16.18], [2.804, 9.777, 18.678], [6.808, 1.802, 15.192], [4.353, 9.299, 16.082], [4.269, 1.498, 11.913], [1.82, 5.895, 13.939], [9.698, 5.177, 18.566], [7.816, 8.398, 13.768], [8.18, 3.233, 16.126], [1.034, 3.902, 17.275]]}, "structure_after_r2SCAN": {"cell_angstrom": [10.5, 10.5, 30.0], "elements": "Si Si O O Si O O Si O Si Si Si O O O O Si Si O O O O Si O O O O O Si O Si O O O O O Si O Si O Si O O O O O O O O O Si O Si Si Si Si O Si O O O O O Si Si O O O O O O Si O O O O O O Hf O O O O O Hf O O Hf O Hf O O Hf O O O Hf Hf O Hf Hf O O Hf O O O O Hf Hf O Hf Hf Hf O O O O Hf O O O O O O O Hf O Hf Hf O O Hf O O O O Hf Hf Hf O Hf O O Gd O O Gd Cs O Gd O Gd Cs O Cs O Cs O O", "tags": "1001111011100101110100101010010110101001110001111110100011100001001110101122122121122222211111211212222112122221212111122211111121222121212111221111111111111111", "positions_angstrom": [[7.246, 4.3, 12.216], [10.06, 7.42, 6.414], [2.42, 7.739, 7.552], [3.751, 8.146, 9.857], [8.569, 1.732, 12.21], [0.575, 3.431, 9.548], [6.158, 5.906, 9.938], [6.4, 3.985, 6.96], [5.791, 10.161, 10.769], [2.678, 1.638, 12.003], [5.075, 4.124, 15.556], [7.18, 6.887, 6.107], [9.618, 8.591, 7.465], [2.355, 1.171, 13.505], [2.889, 2.609, 8.476], [0.657, 9.361, 9.995], [0.55, 3.429, 11.163], [7.497, 5.036, 9.551], [6.654, 5.325, 6.017], [0.091, 4.937, 11.569], [2.307, 5.9, 5.756], [6.117, 7.909, 5.377], [4.998, 5.384, 10.974], [0.992, 3.598, 6.95], [4.096, 4.364, 10.112], [8.722, 7.001, 5.548], [9.902, 7.509, 11.545], [6.251, 1.048, 8.524], [8.091, 9.01, 7.83], [3.544, 4.577, 15.541], [3.432, 8.661, 8.402], [2.039, 0.822, 10.734], [10.021, 2.324, 11.76], [0.709, 1.144, 8.397], [7.606, 3.869, 10.666], [4.889, 4.062, 7.529], [9.403, 6.011, 11.303], [2.571, 5.163, 8.23], [4.986, 8.916, 6.002], [1.943, 7.802, 11.69], [1.532, 0.102, 9.375], [8.73, 0.786, 13.5], [0.806, 8.001, 5.509], [0.138, 6.085, 7.174], [6.625, 2.439, 6.379], [6.164, 4.96, 14.7], [7.867, 1.167, 10.859], [4.955, 2.52, 15.177], [8.194, 5.644, 12.382], [8.818, 5.946, 9.784], [3.514, 7.994, 11.423], [2.778, 10.134, 8.395], [0.564, 8.672, 11.498], [1.266, 2.675, 8.285], [3.678, 4.028, 8.596], [6.469, 0.862, 6.899], [4.228, 6.576, 11.757], [5.063, 0.042, 12.182], [5.666, 4.563, 12.188], [7.447, 4.266, 8.159], [7.717, 10.283, 6.843], [4.834, 8.659, 7.608], [3.55, 8.438, 5.315], [6.936, 0.296, 9.849], [1.484, 5.181, 7.005], [7.299, 7.582, 7.593], [2.033, 3.148, 11.78], [7.861, 9.559, 9.32], [7.675, 2.936, 12.952], [5.354, 0.035, 5.974], [4.052, 9.218, 12.324], [2.321, 7.546, 5.937], [4.934, 4.09, 19.928], [8.002, 2.168, 18.542], [3.764, 3.862, 24.149], [6.21, 7.357, 24.197], [0.366, 1.912, 19.064], [6.529, 5.605, 22.385], [7.646, 0.357, 22.665], [6.756, 0.282, 16.68], [3.808, 5.602, 22.189], [10.32, 3.997, 20.443], [4.805, 7.085, 19.373], [9.063, 9.104, 22.188], [7.647, 3.856, 22.671], [9.017, 7.357, 24.146], [3.763, 0.358, 24.14], [2.398, 7.354, 22.666], [6.205, 0.352, 24.19], [1.648, 0.422, 18.348], [6.612, 7.445, 16.822], [2.897, 0.383, 20.434], [9.352, 8.889, 20.111], [7.391, 5.578, 18.655], [9.011, 0.359, 24.141], [10.213, 7.13, 19.795], [7.004, 0.324, 18.599], [10.311, 5.605, 23.774], [1.377, 0.507, 16.347], [2.398, 3.856, 22.671], [5.063, 9.103, 23.768], [6.528, 2.107, 22.382], [1.283, 9.106, 22.387], [6.645, 7.597, 18.766], [0.541, 2.848, 14.596], [6.208, 3.852, 24.2], [8.131, 9.055, 18.534], [9.057, 2.11, 22.188], [5.06, 5.603, 23.776], [2.395, 0.357, 22.669], [3.808, 2.113, 22.19], [9.087, 5.546, 19.95], [7.649, 7.354, 22.67], [1.161, 3.87, 18.854], [1.279, 5.604, 22.38], [2.887, 2.137, 18.306], [5.599, 1.732, 19.233], [7.772, 7.34, 20.552], [9.226, 2.24, 20.13], [9.015, 3.862, 24.146], [3.811, 9.102, 22.184], [1.278, 2.105, 22.379], [5.661, 9.44, 19.31], [2.632, 7.416, 20.617], [2.519, 3.758, 20.556], [9.591, 5.702, 15.345], [10.053, 3.926, 15.984], [5.768, 4.13, 17.079], [10.31, 9.104, 23.776], [3.577, 5.664, 20.052], [0.96, 7.353, 24.196], [0.954, 0.357, 24.198], [5.06, 2.105, 23.775], [0.293, 9.799, 19.218], [0.958, 3.853, 24.197], [7.779, 3.791, 20.543], [3.767, 7.356, 24.139], [3.855, 2.231, 20.05], [10.309, 2.106, 23.773], [3.793, 8.955, 19.96], [8.212, 0.378, 20.486], [6.53, 3.616, 18.869], [6.534, 9.104, 22.377], [9.057, 5.607, 22.188], [0.369, 0.684, 14.294], [0.325, 9.593, 12.751], [5.968, 0.128, 13.474], [7.534, 5.555, 16.293], [0.888, 7.426, 17.215], [2.346, 5.457, 18.604], [2.656, 2.48, 15.715], [2.949, 9.37, 18.256], [6.96, 1.612, 15.01], [4.43, 9.045, 15.735], [4.278, 1.446, 11.838], [1.785, 5.832, 13.856], [9.859, 4.751, 18.098], [7.924, 8.359, 13.884], [8.279, 3.151, 15.952], [1.297, 3.622, 16.893]]}, "run_times": ["melt and quench of 2 cells with the learned potential PET-MAD, 64 runs (160 atoms): 2,176 to 5,678 s each on 4 vCPUs (AMD EPYC, Intel Xeon).", "r²SCAN relaxation in VASP, 126 runs (160 atoms): 1,190 to 7,216 s each on 16 vCPUs (AMD EPYC, Intel Xeon).", "HSE06 single point in VASP, 4 runs (160 atoms): 1,273 to 1,780 s each on 16 vCPUs (AMD EPYC, Intel Xeon)."]}